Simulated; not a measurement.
{"formula": "CaAg3Rh4O12", "space_group": "Im-3", "property": "Bader charges", "method": {"name": "r²SCAN, with Bader's analysis of the density", "program": "our DFT code", "known_error": "In our tests on over 100 crystals, our DFT code's and VASP's mean charges of an element differed by 0.01 e in the median, and by about 0.3 e at most, in perchlorates, where our DFT code's match a calculation with all the electrons."}, "notes": ["A Bader charge is not an oxidation state: in a salt it's usually smaller, and in an alloy it also counts how the atoms share the space.", "Our own script averages the atoms' charges, and gives any maximum of the density on a bond between two like atoms of a non-metal or metalloid to those atoms.", "Electrons between the atoms, as in an electride, count as an atom's unless the density has a maximum there.", "The remaining notes are on the crystal's structure and ground state.", "Without a U, r²SCAN can turn an insulating oxide or halide with moments into a metal.", "r²SCAN can give a metal moments that are too large, or that the real one lacks, and can choose the wrong order."], "caution": "The crystal's structure or ground state is in some doubt; see the notes after the results.", "structure": {"cell": {"a": 7.571}, "sites": [["Ag", "6b", 0, 0.5, 0.5], ["Ca", "2a", 0, 0, 0], ["Rh", "8c", 0.25, 0.25, 0.25], ["O", "24g", 0, 0.1748, 0.2959]], "relaxed_in": "r²SCAN", "starting_structure": "a calculated one from the Open Quantum Materials Database"}, "values": {"mean_charges_e": {"Ag": 1.17, "Ca": 1.64, "Rh": 1.55, "O": -0.95}, "mean_basin_volumes_Å3": {"Ag": 13.5, "Ca": 11.0, "Rh": 10.9, "O": 10.2}}, "ground_state": {"method": "r²SCAN", "program": "our DFT code", "energy_above_hull_meV_per_atom": 24, "magnetic_order": "ferromagnetic", "kind_of_order_is_decided_in_this_method": false}, "notes_on_the_results": {"notes": ["The remaining notes are on the crystal's structure and ground state.", "The magnetic order is undecided, since the lowest states are too close to rank with confidence."]}, "run_times": {"this_property": ["Our DFT code, r²SCAN single point with Bader charges (20 atoms, 8×8×8 k-mesh, spin-polarised): 42 s on 16 vCPUs (Intel Xeon)."]}}